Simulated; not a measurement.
{"formula": "La2NiGaSi2", "space_group": "Imm2", "property": "relaxed structure and formation energy", "method": {"name": "r²SCAN", "program": "dft", "known_error": "On alloys and other crystals with few anions or none in our tests, it missed measured formation enthalpies by 0.05 eV per atom and volumes by 1.5% on average. Its competing phases and elements may have used one too. Put on one zero, their energies agreed within 0.13 meV per atom in nine of ten, but about one magnetic run in fifty ended in another state."}, "notes": ["A learned potential took the relaxation's first steps, and DFT finished it. No distortion of lower symmetry was looked for, except any that an order of spins or orbitals brings, so the crystal may be unstable against one.", "The hull is built from a list of measured and predicted phases of these elements, in the same method. Most of those were relaxed by a learned potential and then loosely by DFT, which in a few left the potential's cell as it was.", "In our tests the cohesive energies of 22 transition metals missed by 0.4 eV per atom on average, and a compound carries its elements' errors in proportion.", "The states at the Fermi level are averaged over about 0.1 eV.", "A label such as La1 counts that element's sites, in the structure's order.", "Our list of phases has no other structure of this formula, so none was compared."], "values": {"formation_energy_eV_per_atom": -0.79, "energy_above_hull_meV_per_atom": 43, "cohesive_energy_eV_per_atom": 4.91, "band_gap_eV": 0.0, "states_at_fermi_level_per_eV_per_atom": 0.49, "unenhanced_sommerfeld_coefficient_mJ_per_K2_per_mol_of_atoms": 1.16, "density_g_per_cm3": 5.94, "volume_Å3_per_atom": 21.53, "magnetic_order": "none", "dimensions_of_bonding": 3, "is_polar": true, "nearest_neighbours_Å": {"Ni–Si": 2.31, "Ga–Si": 2.47, "La–Si": 3.1, "La–Ni": 3.11}, "neighbours": {"La1": "6 Si (2 at 3.10 and 4 at 3.20 Å), 4 Ni at 3.21 Å and 2 Ga at 3.27 Å", "La2": "2 Ni at 3.11 Å, 6 Si (4 at 3.22 and 2 at 3.38 Å) and 4 Ga at 3.25 Å", "Ni": "3 Si (1 at 2.31 and 2 at 2.40 Å) and 6 La (2 at 3.11 and 4 at 3.21 Å)", "Ga": "3 Si (1 at 2.47 and 2 at 2.49 Å) and 6 La (4 at 3.25 and 2 at 3.27 Å)", "Si1": "1 Ni at 2.31 Å, 2 Ga at 2.49 Å and 6 La (4 at 3.20 and 2 at 3.38 Å)", "Si2": "2 Ni at 2.40 Å, 1 Ga at 2.47 Å and 6 La (2 at 3.10 and 4 at 3.22 Å)"}, "lowest_mixture_of_other_formulas": [{"formula": "La2NiSi3", "space_group": "P6/mmm", "share_of_atoms": 0.5, "formation_energy_eV_per_atom": -0.876, "structure_is_by_analogy": true}, {"formula": "LaGa2", "space_group": "P6/mmm", "share_of_atoms": 0.25, "formation_energy_eV_per_atom": -0.819, "structure_is_from": "the Materials Project"}, {"formula": "LaNiSi", "space_group": "P2_13", "share_of_atoms": 0.25, "formation_energy_eV_per_atom": -0.76, "structure_is_from": "Alexandria"}], "energy_above_that_mixture_meV_per_atom": 43}, "structure": {"cell": {"a": 4.267, "b": 4.19, "c": 14.453}, "sites": [["La", "2a", 0, 0, 0], ["La", "2b", 0, 0.5, 0.2597], ["Ni", "2a", 0, 0, 0.4187], ["Ga", "2b", 0, 0.5, 0.6711], ["Si", "2a", 0, 0, 0.5783], ["Si", "2b", 0, 0.5, 0.8422]], "relaxed_in": "r²SCAN", "before_relaxation": {"source": "a calculated one, made by putting other elements into a structure from the Materials Project or the Crystallography Open Database and relaxing it with the learned potential PET-OMat", "space_group": "Imm2", "cell": {"a": 4.214, "b": 4.24, "c": 14.48}, "sites": [["La", "2a", 0, 0, 0], ["La", "2b", 0, 0.5, 0.259], ["Ni", "2a", 0, 0, 0.4193], ["Ga", "2b", 0, 0.5, 0.6718], ["Si", "2a", 0, 0, 0.5798], ["Si", "2b", 0, 0.5, 0.8432]]}}, "notes_on_the_results": {"notes": ["The formation energy is relative to double hcp La, ferromagnetic fcc Ni, α-Ga and diamond Si.", "No lower state came from starting with parallel or opposed spins."]}, "run_times": {"relaxation_and_ground_state": ["The learned potential PET-OMat, first guess at the structure, which DFT may not use (6 atoms): 11 s on 4 vCPUs (AMD EPYC).", "r²SCAN single point, 8 runs: from 10 s (6 atoms, 288 k-points, light settings) to 28 s (12 atoms, 144 k-points, spin-polarised, light settings) on 4 vCPUs (AMD EPYC), summing to 2.5 min.", "r²SCAN single point, 3 runs (12 atoms, 144 k-points, spin-polarised, light settings): 14 to 15 s each on 16 vCPUs (AMD EPYC), summing to 43 s.", "r²SCAN relaxation (6 atoms, 336 k-points, 6 steps): 32 s on 4 vCPUs (AMD EPYC).", "r²SCAN single point with band energies (6 atoms, 336 k-points, bands at 296 k-points): 14 s on 16 vCPUs (AMD EPYC).", "Together these used 28 vCPU-minutes."]}}